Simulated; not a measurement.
{"formula": "RbRhIrSb2", "space_group": "I-4m2", "property": "optical response and colour of a metal", "method": {"name": "r²SCAN+rVV10", "program": "dft", "known_error": "In our tests on 21 metals, its reflectance near 633 nm missed the measured one by 4 percentage points in the median, but by 19 to 28 in copper, TiN and AuAl₂, and in an earlier test by 38 in VN."}, "notes": ["The spectrum is that of independent particles, without local fields or spin–orbit coupling. The free electrons' damping isn't calculated, but taken as 0.1 eV. The transitions between bands are smeared by 0.1 eV, and their lifetimes, which would smooth peaks and dips, are left out.", "A reflectance is a flat surface's at normal incidence, and the colour is that of its mirror reflection in daylight. They and ε are means over polarisations. The film is free-standing and has that mean ε, and the sunlight is AM1.5G. The sphere is far smaller than the wavelength, and a value for a range is a mean over photon energy.", "The lowest plasmon is taken as the first energy at which ε₁ rises through zero with an ε₂ under 2, or under 5 if that zero is sharp. The strongest peak of energy loss can lie far higher. Over 8 eV ε₁ often grazes zero, so the plasmon can be many eV wide, and another zero could have counted. Its energy hasn't been tested against measurement."], "structure": {"cell": {"a": 4.163, "c": 14.911}, "sites": [["Rb", "2a", 0, 0, 0], ["Rh", "2c", 0, 0.5, 0.25], ["Ir", "2d", 0, 0.5, 0.75], ["Sb", "4e", 0, 0, 0.3527]], "relaxed_in": "r²SCAN+rVV10", "starting_structure": "a calculated one from the Open Quantum Materials Database"}, "values": {"unscreened_plasma_energy_of_free_electrons_eV": 3.15, "least_unscreened_plasma_energy_over_polarisations_eV": 1.87, "polarisation_of_plasmon_and_onset": "across c", "lowest_plasmon_eV": 11.9, "interband_onset_eV": null, "reflectance_percent": {"450 nm": 38, "550 nm": 46, "633 nm": 43, "650 nm": 43}, "permittivity_at_633_nm": {"ε1": 8.9, "ε2": 15}, "interband_ε2": {"0.5 eV": 5.0, "0.75 eV": 8.1, "1 eV": 8.0, "1.25 eV": 8.3, "1.5 eV": 9.6, "2 eV": 15, "3 eV": 7.4, "5 eV": 7.4}, "colour_CIELAB": {"L*": 73, "a*": -7, "b*": 7, "C*": 10}, "sunlight_absorbed_by_an_opaque_piece_percent": 59, "daylight_through_a_10_nm_film_percent": 28, "width_of_hyperbolic_range_eV": 0.0, "absorption_of_a_small_sphere_in_water_um2_per_um3": {"400 to 700 nm": 17, "700 to 1350 nm": 5.8}, "mean_interband_ε2_from_800_to_2500_nm": 8.0}, "ground_state": {"method": "r²SCAN+rVV10", "program": "dft", "energy_above_hull_meV_per_atom": 5, "magnetic_order": "none"}, "notes_on_the_results": {"notes": ["The free electrons' plasma energy is 3.15 eV (3.6 across c and 1.9 along c). The plasmon is given for light polarised across c, where the crystal conducts best. That polarisation's ε₁ first rises through zero at 0.89 eV, but with an ε₂ of 13 that is too damped to count as a plasmon. The lowest zero that is sharp, or has little loss, is the plasmon at 11.90 eV. By axis, the lowest plasmons are: none under 8 eV (a zero at 0.89 eV is too damped) across c and 0.64 eV along c.", "Up to 8 eV, the mean ε₂ of the transitions between bands has local peaks of 18 at 2.3 eV and 7.7 at 5.1 eV. For light polarised across c, the ε₂ of the transitions between bands is already over 1 at 0.3 eV, the lowest energy that is looked at, so no onset is given. A clear window, in which it stays under 1 just above the plasmon, is looked for only where the plasmon lies under 5 eV.", "At 633 nm, depending on the polarisation, it reflects 46% across c and 39% along c, a contrast of 7 points.", "The absorption of a small sphere of it in water has no strong, clear peak between 0.5 and 5 eV, but rises to 70 μm² per μm³ by 5 eV. The sphere's plasmon needs ε₁ near −3.5 and a small ε₂.", "From 3.73 eV to 5.54 eV, ε₁ is negative for one polarisation and positive for another, and that is the widest of several such stretches. But to count as hyperbolic it has to be larger in size than ε₂ in both, and no such range is 0.05 eV wide. Within that stretch it comes nearest at 4.44 eV, where ε is −3.2 + 5.3i across c and 10 + 6.5i along c."]}, "run_times": {"this_property": ["r²SCAN+rVV10 single point with independent-particle optics (5 atoms, 512 k-points, 85 bands, k·p interpolation between the k-points): 88 s on 4 vCPUs (Intel Xeon)."]}}